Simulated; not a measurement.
{"formula": "Ge", "space_group": "P6_3/mmc", "property": "spin–orbit splittings at the band edges", "method": {"name": "r²SCAN with spin–orbit coupling", "program": "dft", "known_error": "In our tests on 11 semiconductors with no atom heavier than tellurium, r²SCAN's split-off energies were typically 5% under the measured ones (in Carrier and Wei, arXiv:cond-mat/0403409), while its gaps are usually too narrow, and its spin splittings have had only one test against measurement (Sakano et al., arXiv:1205.3005)."}, "notes": ["The bands, and so the gap, were made self-consistent with spin–orbit coupling, with no atom moved.", "The crystal has an inversion, which with time reversal keeps every level twofold, so no band's spins are split.", "Coordinates of k are in the reciprocal axes of the conventional cell."], "caution": "Some of these results are doubtful; see the notes after them.", "structure": {"cell": {"a": 4.004, "c": 13.144}, "sites": [["Ge", "4e", 0, 0, 0.0932], ["Ge", "4f", "1/3", "2/3", 0.1559]], "relaxed_in": "r²SCAN", "starting_structure": "a calculated one from the Materials Project"}, "values": {"r²SCAN_gap_without_the_coupling_eV": 0.27, "r²SCAN_gap_with_the_coupling_eV": 0.17, "valence_top_at": "Γ", "conduction_bottom_at": "near k = (0, 0, 0.05)", "valence_split_off_energy_eV": 0.29, "valence_spin_splitting_meV": 0, "valence_spin_splitting_coefficient_α_eV_Å": 0, "conduction_spin_splitting_meV": 0, "conduction_spin_splitting_coefficient_α_eV_Å": 0}, "ground_state": {"method": "r²SCAN", "program": "dft", "energy_above_hull_meV_per_atom": 8, "magnetic_order": "none"}, "notes_on_the_results": {"notes": ["In so narrow a gap the coupling may have inverted the bands, which this calculation doesn't check.", "Without the coupling, the valence edge at Γ has three levels within 142 meV. With it, the second pair of levels there lies 81 meV lower than the first, and the third 354 meV lower. That fits one threefold level which the crystal field has split, with a split-off energy of 288 meV, though the levels' orbitals weren't examined.", "Without the coupling, the conduction edge isn't a threefold level that lies clear of the other bands, so it gets no split-off energy.", "The remaining notes are on the crystal's structure and ground state.", "Another structure of this formula, a measured one (COD 9011999) in space group Fd-3m, lies 7 meV per atom below the crystal.", "In r²SCAN, a gap as narrow as this crystal's is often half the real one, or less."]}, "run_times": {"this_property": ["r²SCAN+SOC single point with band energies (8 atoms, 98 k-points, with a search for the band edges): 65 s on 16 vCPUs (AMD EPYC)."]}}